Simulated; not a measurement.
{"formula": "RbLiCaBr4", "space_group": "P2_1/m", "property": "Bader charges", "method": {"name": "r²SCAN+rVV10, with Bader's analysis of the density", "program": "our DFT code", "known_error": "In our tests on over 100 crystals, our DFT code's and VASP's mean charges of an element differed by 0.01 e in the median, and by about 0.3 e at most, in perchlorates, where our DFT code's match a calculation with all the electrons."}, "notes": ["A Bader charge is not an oxidation state: in a salt it's usually smaller, and in an alloy it also counts how the atoms share the space.", "Our own script averages the atoms' charges, and gives any maximum of the density on a bond between two like atoms of a non-metal or metalloid to those atoms.", "The remaining notes are on the crystal's structure and ground state.", "The gap of a halide in r²SCAN+rVV10 is typically 25 to 35% too narrow, by our tests."], "structure": {"cell": {"a": 6.848, "b": 7.204, "c": 9.165, "beta": 109.73}, "sites": [["Rb", "2e", 0.2628, 0.25, 0.4459], ["Li", "2e", 0.7281, 0.25, 0.822], ["Ca", "2e", 0.2774, 0.25, 0.9462], ["Br", "2e", 0.9266, 0.25, 0.6476], ["Br", "2e", 0.9621, 0.25, 0.0855], ["Br", "4f", 0.4774, 0.5062, 0.7885]], "relaxed_in": "r²SCAN+rVV10", "starting_structure": "a calculated one from the Alexandria database"}, "values": {"mean_charges_e": {"Rb": 0.86, "Li": 0.88, "Ca": 1.59, "Br": -0.83}, "mean_basin_volumes_Å3": {"Rb": 29.5, "Li": 3.5, "Ca": 14.5, "Br": 41.1}}, "ground_state": {"method": "r²SCAN+rVV10", "program": "our DFT code", "energy_above_hull_meV_per_atom": 51, "magnetic_order": "none"}, "run_times": {"this_property": ["Our DFT code, r²SCAN+rVV10 single point with Bader charges (14 atoms, 96 k-points): 6 s on 16 vCPUs (AMD EPYC)."]}}